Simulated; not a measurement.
{"formula": "BaMgZn3", "space_group": "P4_2/mmc", "property": "plasma frequency and Fermi velocity", "method": {"name": "r²SCAN", "program": "The DFT code and BoltzTraP2 26.3.1", "known_error": "In our tests on 28 metals, its plasma frequencies missed the measured ones by 13% in the median and were mostly too high, most of all in the magnets Fe and FeSn, at 1.7 and 2.6 times the measured."}, "notes": ["BoltzTraP2 interpolated the bands from 1386 irreducible k-points. The sums over the Fermi surface are at 300 K, without spin–orbit coupling. The plasma frequency is Drude's, unscreened. All electrons are taken to have one mean free path λ, which isn't calculated. Correlations that make electrons heavier are left out."], "values": {"plasma_frequency_eV": 4.45, "rms_fermi_velocity_1e5_m_per_s": 5.51, "resistivity_times_mean_free_path_1e-16_ohm_m2": 15.2, "lowest_plasma_frequency_eV": 4.29, "highest_plasma_frequency_eV": 4.52, "resistivity_times_mean_free_path_along_best_axis_1e-16_ohm_m2": 14.1, "resistivity_times_mean_free_path_along_worst_axis_1e-16_ohm_m2": 18.1}, "structure": {"cell": {"a": 4.56, "c": 11.427}, "sites": [["Ba", "2e", 0, 0, 0.25], ["Mg", "2c", 0, 0.5, 0], ["Zn", "2d", 0, 0.5, 0.5], ["Zn", "4h", 0.5, 0.5, 0.1289]], "relaxed_in": "r²SCAN", "starting_structure": "a calculated one from the Alexandria database"}, "ground_state": {"method": "r²SCAN", "program": "dft", "energy_above_hull_meV_per_atom": 64, "magnetic_order": "none"}, "notes_on_the_results": {"notes": ["The plasma frequency is 4.52 eV in the ab plane and 4.29 along c, with a root mean square of 4.45. On their own k-mesh, these sums have 0.59 states per eV and atom at the Fermi level.", "The resistivity times λ is 14.1 × 10⁻¹⁶ Ω m² in the ab plane and 18.1 along c, with a harmonic mean of 15.2."]}, "run_times": {"this_property": ["r²SCAN single point with band energies (10 atoms, 196 k-points, bands at 40 k-points): 20 s on 4 vCPUs (AMD EPYC).", "r²SCAN single point with band energies, 9 runs (10 atoms, 196 k-points): from 11 s (bands at 93 k-points) to 26 s (bands at 693 k-points) on 16 vCPUs (AMD EPYC), summing to 2.7 min.", "BoltzTraP2, band interpolation and Boltzmann transport, 5 runs (10 atoms): from 8 s (10 bands, 40 irreducible k-points) to 21 s (10 bands, 1,386 irreducible k-points) on 4 vCPUs (Intel Xeon), summing to 57 s.", "Together these used 48 vCPU-minutes."]}}